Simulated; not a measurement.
{"formula": "SiS2", "space_group": "P2_1/c", "property": "core-level binding energy in X-ray photoemission", "of": {"line": "S 2p3/2"}, "method": {"name": "HSE06 without the valence electrons' spin–orbit coupling, with a core electron taken out of one atom in a supercell of 48 atoms, and the valence electrons relaxed (ΔSCF)", "program": "dft", "known_error": "In our tests without moments, this calculation in HSE06 missed 25 measured lines of B to Ti by 0.45 eV on average, mostly on the low side."}, "notes": ["The hole leaves the supercell charged. The DFT code adds 0.46 eV for its periodic images, with the electrons' permittivity of 3.7 to 4.8 that it gives in r²SCAN.", "Counted from the valence band's top, an energy tells as much of that top as of the atom's charge, and a spectrum that is counted from the Fermi level would lie higher.", "The sites of S are numbered as the structure lists them, and a value without a site is the mean over its atoms.", "The energies are the calculation's own, with no measured line to set their scale. In the supercell, the DFT code's search for a lower state of the electrons was off. Satellites, vibrations and surfaces are left out.", "The remaining notes are on the crystal's structure and ground state.", "The gap in r²SCAN+rVV10 is typically 20 to 30% too narrow, by our tests."], "structure": {"cell": {"a": 6.192, "b": 7.814, "c": 5.843, "beta": 103.78}, "sites": [["Si", "4e", 0.1223, 0.1352, 0.1171], ["S", "4e", 0.2286, 0.6065, 0.5115], ["S", "4e", 0.2521, 0.1412, 0.4903]], "relaxed_in": "r²SCAN+rVV10", "starting_structure": "a calculated one from the Materials Project"}, "values": {"binding_energy_from_the_valence_band_top_eV": 160.36, "binding_energy_from_the_valence_band_top_by_site_eV": {"S1": 160.37, "S2": 160.35}, "counted_from": "the valence band's top"}, "ground_state": {"method": "r²SCAN+rVV10", "program": "dft", "energy_above_hull_meV_per_atom": 0, "magnetic_order": "none"}, "notes_on_the_results": {"notes": ["The same calculation in plain r²SCAN gives a mean of 162.85 eV. Part of that difference is the core's own, and alike in all of the element's crystals."]}, "run_times": {"this_property": ["HSE06 single point (12 atoms, 36 k-points): 9 s on 16 vCPUs (AMD EPYC).", "r²SCAN DFPT permittivity and Born charges with their ground state (12 atoms, 36 k-points, further k-points of its own for the field's response): 23 s on 4 vCPUs (AMD EPYC 9R45).", "pydefect, image-charge correction: 1 s on 4 vCPUs (Intel Xeon).", "HSE06 ΔSCF core-level binding energy from a ground state and a spin-polarised core-hole run, 2 runs (48 atoms, 9 k-points): 12 to 15 min each on 32 vCPUs (AMD EPYC).", "r²SCAN+rVV10 single point (12 atoms, 36 k-points): 5 s on 4 vCPUs (AMD EPYC).", "r²SCAN single point (12 atoms, 36 k-points): 7 s on 4 vCPUs (AMD EPYC).", "r²SCAN ΔSCF core-level binding energy from a ground state and a spin-polarised core-hole run, 2 runs (48 atoms, 9 k-points): 41 to 59 s each on 16 vCPUs (AMD EPYC).", "Together these used 15 vCPU-hours."]}}